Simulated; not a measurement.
{"material": "amorphous Sb₁₈Te₇₆Se₆", "family": "selector and phase-change alloys", "design": {"base": "Te", "second": "Se", "second_percent": 6, "third": "Sb", "third_percent": 18, "fourth": null, "fourth_percent": 0}, "nominal_atomic_percent": {"Sb": 18.0, "Se": 6.0, "Te": 76.0}, "method": "One cell of this glass, which learned potentials quenched from the melt and DFT then relaxed. One cell's values scatter about the glass's. The melts were cooled under a load, which was chosen to bring six trial glasses near their measured densities. So fast a quench leaves more disorder than a real glass has, and the composition may really crystallise or unmix. VASP then calculated the cells in r²SCAN+rVV10 at one k-point, without spin. A cell counts as relaxed if no force is over 0.15 eV/Å. A learned potential proposes how the ions follow a strain or a field, and directions in which it slides are pinned. That can leave one cell's modulus a fifth too high. The moduli are Voigt's averages, an upper bound. Neighbours are counted within 0.4 Å of the sum of their covalent radii but not across four-membered rings, and their means are over the atoms. The mean bond length averages each kind of bond's median. The formation energy is from the elements' crystals and molecules, whose runs had their own cutoff and k-meshes, with no correction. The electrons' responses are plain r²SCAN's. The spectrum is of independent electrons on a finer mesh, with the empty bands raised by HSE06's shift. Tauc's line is fitted where α is 100,000 to 400,000 per cm. The index is at 1550 nm, from that spectrum alone. The index leaves out the defects' absorption, below the Tauc gap or under 0.25 eV in r²SCAN. A nearly gapless cell's index can be a fifth from the others'.", "check_against_measurements": {"summary": "Against measurements on chalcogenide films and glasses, this method's mean error, and its root-mean-square error in a change, were: density 3% low and 4% (32 cases, and 1 with no value); Young's modulus 14% low and 20% (32 cases); index 7% high and 11% (18 cases); dielectric constant κ 4% high and 24% (8 cases, and 2 with no value); Tauc gap 22% low and 29% (27 cases). Over amorphous materials of all sorts, they were 1% high and 2% for 50 bond lengths, and 1% high and 13% for 53 coordination numbers. Between like materials the Tauc gap did no better than predicting no change. There were too few cases to judge dielectric constant κ. No formation energy or thermal conductivity was compared.", "properties": {"density": {"bar": "met", "least_change_taken_as_resolved": "10%"}, "Young's modulus": {"bar": "missed, with an error in a change of 20%, against a bar of 13% and 44% for predicting no change", "least_change_taken_as_resolved": "22%"}, "refractive index": {"bar": "missed, with an error in a change of 11%, against a bar of 3.5% and 22% for predicting no change", "least_change_taken_as_resolved": "13%"}, "mean bond length": {"bar": "missed, with an error in a change of 2.7% among films, against a bar of 2% and 22% for predicting no change", "least_change_taken_as_resolved": "4%"}, "mean coordination number": {"bar": "missed, with an error in a change of 13% (15% among films), against a bar of 10% and 69% for predicting no change", "least_change_taken_as_resolved": "17%"}}, "failed": {"Tauc gap, between like materials": "an error in a change of 29%, against a bar of 9% and 24% for predicting no change"}}, "atoms_in_the_cell": {"Sb": 18, "Se": 6, "Te": 76}, "density_g_per_cm3": 5.84, "youngs_modulus_gpa": 20.06, "mean_coordination": 2.42, "mean_bond_length_angstrom": 2.872, "formation_energy_ev_per_atom": 0.05, "bulk_modulus_gpa": 16.672, "shear_modulus_gpa": 7.718, "failures": [], "structure_from_the_learned_potential": {"cubic_cell_side_angstrom": 14.979, "positions_angstrom": {"Sb": [[1.161, 10.159, 13.586], [9.365, 0.915, 12.537], [5.398, 1.153, 7.277], [10.844, 3.8, 5.084], [13.734, 11.785, 6.526], [12.004, 14.427, 9.019], [7.533, 13.439, 9.955], [11.728, 1.841, 0.681], [3.044, 4.674, 7.107], [5.783, 6.953, 4.174], [4.19, 13.069, 3.755], [8.725, 1.348, 2.927], [13.277, 10.735, 10.626], [0.801, 2.901, 4.297], [8.371, 8.594, 1.296], [6.123, 1.77, 11.832], [14.087, 6.912, 12.088], [12.051, 9.658, 14.509]], "Se": [[9.865, 0.019, 0.904], [5.322, 14.902, 9.665], [7.463, 13.972, 12.597], [8.296, 3.433, 5.333], [10.073, 3.424, 1.926], [0.691, 4.866, 5.947]], "Te": [[6.339, 3.658, 8.32], [7.572, 3.513, 13.81], [6.162, 6.366, 10.594], [0.741, 1.13, 0.601], [13.46, 0.582, 2.58], [13.678, 4.248, 2.58], [12.884, 11.462, 1.964], [5.583, 10.868, 9.969], [3.685, 13.35, 0.579], [6.607, 9.834, 4.137], [13.658, 6.021, 9.384], [13.189, 1.201, 6.717], [12.979, 9.275, 7.624], [4.121, 10.507, 0.914], [3.779, 7.38, 7.087], [7.026, 13.391, 0.637], [14.598, 13.008, 9.001], [0.835, 9.259, 10.907], [10.804, 7.387, 0.698], [3.006, 11.934, 9.767], [3.598, 7.56, 10.392], [1.846, 7.283, 3.378], [4.997, 10.583, 13.072], [3.218, 4.577, 13.5], [7.822, 6.407, 6.288], [11.336, 3.373, 11.544], [11.501, 0.106, 4.747], [3.147, 7.376, 13.252], [2.129, 0.852, 6.206], [7.864, 8.535, 9.845], [8.055, 0.601, 6.419], [14.486, 8.276, 0.067], [9.711, 9.897, 4.263], [9.192, 11.384, 14.962], [14.036, 12.011, 13.112], [7.359, 13.24, 3.403], [4.778, 4.127, 4.8], [1.43, 10.097, 3.478], [8.52, 10.035, 12.592], [7.062, 7.933, 13.794], [7.19, 9.073, 6.974], [4.545, 0.928, 3.746], [13.399, 0.951, 11.345], [2.119, 0.881, 9.616], [4.024, 7.498, 1.605], [4.608, 12.961, 6.622], [5.702, 5.105, 0.258], [7.375, 12.789, 6.741], [9.226, 1.0, 9.711], [10.656, 6.632, 4.936], [2.812, 4.194, 2.668], [3.196, 12.7, 12.488], [0.725, 8.222, 7.311], [11.577, 3.629, 7.808], [12.974, 4.503, 13.459], [13.34, 6.843, 3.593], [9.909, 10.734, 8.668], [0.713, 4.303, 0.439], [10.533, 6.176, 8.816], [0.936, 13.198, 1.063], [6.19, 1.487, 1.526], [10.166, 12.336, 2.877], [0.083, 2.686, 9.219], [1.48, 0.895, 12.47], [11.701, 8.403, 11.83], [1.389, 13.86, 4.326], [12.717, 9.873, 4.234], [11.743, 14.393, 13.11], [4.545, 3.716, 10.463], [1.634, 10.604, 6.26], [7.712, 5.887, 2.353], [1.439, 5.15, 9.936], [9.321, 5.342, 11.225], [10.686, 12.313, 10.903], [10.814, 12.694, 6.811], [4.005, 1.423, 13.725]]}}, "structure_relaxed_by_dft": {"cubic_cell_side_angstrom": 15.205, "positions_angstrom": {"Sb": [[1.135, 10.785, 13.89], [9.667, 1.224, 12.97], [5.436, 0.836, 7.719], [10.894, 3.713, 5.19], [13.907, 11.774, 6.363], [12.155, 14.622, 8.892], [7.851, 13.933, 10.57], [11.624, 1.93, 0.782], [3.199, 4.622, 7.194], [5.916, 6.97, 4.332], [4.031, 13.428, 3.793], [8.649, 1.303, 3.075], [13.473, 10.97, 10.726], [0.719, 3.087, 4.414], [8.685, 8.977, 1.417], [6.219, 1.791, 12.209], [14.438, 6.929, 12.443], [12.204, 9.637, 14.557]], "Se": [[9.863, 0.042, 0.967], [5.332, 14.963, 10.127], [7.724, 14.498, 13.123], [8.347, 3.323, 5.359], [10.003, 3.423, 2.174], [0.846, 5.058, 6.078]], "Te": [[6.451, 3.495, 8.283], [7.618, 3.614, 14.069], [6.532, 6.355, 10.828], [0.639, 1.25, 0.46], [13.406, 0.782, 2.719], [13.702, 4.711, 2.511], [13.487, 12.514, 2.243], [5.441, 10.251, 10.069], [3.908, 13.708, 0.559], [6.72, 9.944, 4.757], [14.396, 6.197, 9.596], [13.488, 1.174, 6.917], [13.048, 9.4, 7.7], [3.972, 10.838, 0.878], [3.882, 7.398, 7.202], [7.044, 12.256, 0.854], [14.644, 13.127, 8.908], [0.897, 9.491, 11.201], [10.965, 7.483, 0.699], [2.543, 11.545, 10.122], [3.729, 7.666, 10.018], [2.029, 7.311, 3.226], [5.026, 10.547, 13.367], [3.267, 4.432, 13.748], [7.839, 6.133, 6.287], [11.817, 3.338, 11.581], [11.469, 0.31, 4.701], [2.687, 7.26, 13.723], [2.131, 1.158, 6.131], [7.998, 9.002, 10.186], [8.104, 0.086, 7.046], [14.754, 8.605, 15.16], [10.588, 10.272, 4.135], [9.764, 11.697, 0.037], [14.167, 12.398, 13.138], [7.499, 13.256, 3.384], [4.85, 4.202, 4.771], [1.442, 10.28, 3.368], [8.87, 10.289, 12.772], [7.292, 8.37, 14.14], [8.049, 8.885, 6.943], [4.79, 0.979, 3.959], [13.582, 1.071, 11.339], [2.201, 1.068, 9.726], [3.801, 7.717, 1.021], [4.493, 13.02, 6.701], [5.628, 5.224, 0.114], [7.177, 12.596, 6.593], [9.259, 1.126, 10.09], [10.669, 6.594, 4.808], [2.775, 4.336, 2.705], [3.295, 12.746, 12.5], [0.464, 8.354, 7.478], [11.628, 3.813, 7.995], [13.35, 4.49, 13.636], [13.451, 6.706, 4.509], [10.015, 11.004, 8.772], [0.629, 4.445, 0.531], [10.392, 6.195, 8.9], [1.057, 13.55, 0.693], [6.214, 1.64, 1.665], [10.685, 12.772, 2.807], [15.112, 2.491, 9.07], [1.391, 1.202, 12.628], [12.043, 8.389, 11.974], [1.357, 14.225, 4.524], [13.416, 9.956, 3.544], [11.872, 14.711, 13.31], [4.895, 3.896, 10.606], [1.576, 10.579, 6.168], [7.731, 6.251, 2.246], [1.766, 5.305, 10.122], [9.193, 5.324, 11.301], [10.845, 12.564, 11.04], [11.043, 12.925, 6.804], [3.936, 1.456, 13.963]]}}, "run_times": ["melt and quench on a learned NEP in LAMMPS, and an anneal on PET-MAD-S 1.6, 6 runs (100 atoms): 872 to 1,416 s each on 4 vCPUs (AMD EPYC).", "r²SCAN+rVV10 relaxation in VASP, 5 runs (100 atoms): 1,767 to 4,562 s each on 16 vCPUs (AMD EPYC, Intel Xeon).", "r²SCAN response to a field in VASP, with no result, 2 runs: 75 to 85 s each on 16 vCPUs (AMD EPYC, Intel Xeon).", "r²SCAN+rVV10 elastic constants in VASP, 5 runs (100 atoms): 1,195 to 2,365 s each on 16 vCPUs (AMD EPYC, Intel Xeon).", "HSE06 levels in VASP, 3 runs (100 atoms): 266 to 306 s each on 16 vCPUs (AMD EPYC, Intel Xeon).", "r²SCAN optical spectrum in VASP, 3 runs (100 atoms): 840 to 1,356 s each on 16 vCPUs (AMD EPYC).", "r²SCAN response to a field in VASP (100 atoms): 3,211 s on 16 vCPUs (Intel Xeon)."]}